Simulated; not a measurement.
{"property": "XPS core-level shifts at a defect", "host": "monoclinic ZrO₂", "formula": "ZrO2", "space_group": "P2_1/c", "defect": "F on a site of O next to Ga on a site of Zr", "symbol": "F_O–Ga_Zr(0)", "charge": 0, "series": ["Core-level shifts of F in monoclinic ZrO₂", "Core-level shifts of Ga in monoclinic ZrO₂", "Core-level shifts of the host's atoms around a guest on a site of O next to Ga on a site of Zr in monoclinic ZrO₂"], "method": "Every value is calculated by DFT, and not measured, in the plane-wave PAW program VASP 6.6.1. The cell has 144 sites, on a lattice from r²SCAN in our DFT code, with one mean-value k-point, a cutoff of 410 eV, a finer grid for the density than usual and the PAW files F, Ga_d_GW, O and Zr_sv. The start is the lowest state of this charge in an earlier search of many sites, shapes and spins, in r²SCAN and HSE06. Its relaxation is in the meta-GGA r²SCAN, as a closed shell. That state's bonds, charges and core levels are used to choose at most three atoms, within 5.5 Å of the defect. On that structure, r²SCAN, the screened hybrid HSE06 and the GGA PBEsol give each one's binding energy as the difference of two total energies (ΔSCF), without and with a whole core hole. Its electron leaves the cell, the valence electrons relax, and the atoms and the other core electrons are held. The hole has no spin, and there is no spin–orbit coupling. Such an energy holds a constant of the PAW file, so only its shift is given, from a reference in the same supercell. Our own code aligns each cell with the perfect one by its far atoms' core levels, and takes out the potential of a charged defect's images, as Kumagai and Oba's point charges (Phys. Rev. B 89, 195205) in the crystal's calculated static permittivity. Bader charges are from critic2, with the smooth valence density summed in the whole density's basins, so they can differ from all-electron ones. The warm-ups start from neutral atoms' density, which in a charged cell draws a harmless warning from VASP's mixer (BRMIX).", "definitions": "A positive shift is to a higher binding energy. It's that between two peaks of one sample, with one Fermi level, in the limit of few defects. A defect that moves the Fermi level also moves all the peaks together, which isn't counted. A charged defect's own potential is counted, with no screening by free carriers or by a nearby defect of the other sign. The initial-state part is from the Kohn–Sham core level in the ground state, and the screening part is the rest, which is negative where the electrons screen the hole better than at the reference. The final state is the one that an SCF with a closed shell reached, and there are no satellites, widths or intensities. Few atoms lie beside a dilute defect, so a shift doesn't show that its peak could be seen. A small v is a vacancy.", "lab_check": "This method missed its lab check, whose mark was a mean miss of 25%. On 36 shifts of a host's atom with one or two known bonds changed, r²SCAN's mean miss was 0.63 eV, or 56% of the measured shifts' mean size (59% in HSE06 and 52% in PBEsol). Of the 34 that were measured at 0.3 eV or more, it gave 33 the right sign and 1 almost no shift, but it gave the smaller shift of Si–H in silicon the wrong sign. All are lines of O, C, Si, Ge or As, so no metal's line was checked, and none was measured at a lone defect in a bulk crystal. They are of the same bond at a surface, at an interface or in a film, where its strain, screening and charge differ. Our shift was too large in 13 of the 14 where our defect was charged (mostly O–H), and too small in 15 of the 22 where it was neutral. On 6 shifts between two forms of a guest, mostly in heavily doped or implanted samples, r²SCAN's mean miss was 2.55 eV (89%), with every sign right. Most of that miss is from two shifts in SiO₂ between forms of opposite charge, which it made about 2.5 times too large.", "known_error": "In our tests in r²SCAN, a cell about twice as large moved 35 shifts at 16 charged defects by a mean 0.02 eV (1.5% of their mean size) and at most 0.08, and 12 shifts at 6 neutral ones by a mean 0.04 eV (6%) and at most 0.15, at a deep defect in silicon. A cutoff of 600 eV with harder PAW files for the light elements moved 20 shifts by a mean 0.01 eV (0.7%). Like atoms' core levels in the perfect cells differ by up to 0.04 eV, and mostly by under 0.01, so a shift of under 0.1 eV means little. Searching 61 defects again, with three times the random moves, found a lower state at 7 of their 183 stable charges (4%).", "lines": [{"line": "F 1s", "atom": "F1", "which": "the defect's own F", "neighbours_in_r²SCAN": "2 Zr at 2.19 to 2.26 Å, 1 Ga at 2.32 Å and 5 O at 2.59 to 2.80 Å", "Bader_charge_in_r²SCAN_e": -0.8, "against": "the line of F_O(+1) in the same crystal", "shift_eV": {"r²SCAN": -0.98, "HSE06": -1.02, "PBEsol": -0.97}, "agreement_between_methods": "The three methods agree on the sign. They span 0.05 eV, or 5% of their mean size.", "parts_in_r²SCAN_eV": {"initial_state": -0.83, "screening": -0.15}, "alignment_and_images_included_in_r²SCAN_eV": -0.25, "reference_sites_in_r²SCAN": [{"neighbours": "3 Zr at 2.17 to 2.30 Å and 6 O at 2.50 to 2.80 Å", "Bader_charge_e": -0.81}]}, {"line": "Ga 2p", "atom": "Ga2", "which": "the defect's own Ga", "neighbours_in_r²SCAN": "5 O at 1.91 to 2.06 Å and 1 F at 2.32 Å", "Bader_charge_in_r²SCAN_e": 1.99, "against": "the line of Ga_Zr(-1) in the same crystal", "shift_eV": {"r²SCAN": 0.39, "HSE06": 0.41, "PBEsol": 0.37}, "agreement_between_methods": "The three methods agree on the sign. They span 0.04 eV, or 10% of their mean size.", "parts_in_r²SCAN_eV": {"initial_state": 0.36, "screening": 0.03}, "alignment_and_images_included_in_r²SCAN_eV": 0.16, "reference_sites_in_r²SCAN": [{"neighbours": "6 O at 1.93 to 2.25 Å", "Bader_charge_e": 1.99}]}, {"line": "Zr 3d", "atom": "Zr8", "which": "the Zr whose bonds the defect changes most, or one of several such, which is on or near a site of its own, 2.2 Å from the nearest part of the defect", "neighbours_in_r²SCAN": "6 O at 2.04 to 2.25 Å and 1 F at 2.19 Å", "Bader_charge_in_r²SCAN_e": 2.68, "against": "the line of Zr in the perfect crystal", "shift_eV": {"r²SCAN": 0.28, "HSE06": 0.3, "PBEsol": 0.26}, "agreement_between_methods": "The three methods agree on the sign. They span 0.04 eV, or 14% of their mean size.", "parts_in_r²SCAN_eV": {"initial_state": 0.26, "screening": 0.02}, "alignment_and_images_included_in_r²SCAN_eV": -0.08, "reference_sites_in_r²SCAN": [{"neighbours": "7 O at 2.05 to 2.27 Å", "Bader_charge_e": 2.67}]}], "structure_in_r²SCAN": {"shape": "One F lies on a 3-fold site of O, with 2 Zr at 2.19 to 2.26 Å, 1 Ga at 2.32 Å and 5 O at 2.59 to 2.80 Å. One Ga lies 0.40 Å from a 7-fold site of Zr, with 5 O at 1.91 to 2.06 Å and 1 F at 2.32 Å. Those two atoms are 2.32 Å apart. The site of O that holds F is of kind 2 of 2, which has 3 Zr at 2.05 to 2.16 Å in the perfect crystal.", "largest_force_eV_per_Å": 0.03, "triplet_above_the_closed_shell_at_this_structure_and_k_point_eV": 4.24, "nearest_and_most_shifted_atoms": {"columns": "atom, x, y and z (Å from the defect's middle), Bader charge (e), and initial-state shift (eV; F 1s, Ga 2p, O 1s and Zr 3d) from its own site in the perfect crystal, or for one of the defect's own atoms from its reference", "rows": ["F1 -0.594 -0.869 0.488 -0.80 -0.83", "Ga2 0.594 0.869 -0.488 +1.99 +0.36", "O3 -1.125 1.694 -0.519 -1.29 -0.03", "O4 1.666 2.196 -1.487 -1.35 +0.09", "O5 -0.202 -0.055 -2.087 -1.29 -0.08", "O6 1.251 1.942 1.088 -1.34 -0.03", "O7 2.070 -0.420 -1.109 -1.35 -0.15", "Zr8 -2.404 -2.058 0.198 +2.68 +0.26", "Zr9 0.185 -1.604 2.481 +2.67 +0.00", "O10 -1.563 -2.685 2.061 -1.31 +0.02", "O11 1.760 -0.619 1.585 -1.31 -0.47", "O12 -1.053 -0.105 3.132 -1.30 +0.00", "O13 -1.137 -3.480 -0.528 -1.30 +0.08", "O14 -3.005 -0.550 -1.187 -1.36 +0.07", "O15 1.211 -3.164 1.202 -1.36 -0.03", "O16 -3.425 -0.478 1.431 -1.36 +0.05", "Zr17 2.362 0.979 2.792 +2.67 -0.10", "O18 -3.916 -3.148 1.184 -1.35 +0.15", "O19 -3.493 -3.087 -1.422 -1.36 +0.12", "O20 0.819 -3.076 3.838 -1.36 +0.11", "O21 3.996 -3.493 -0.528 -1.31 -0.14"]}, "references": {"F_O(+1)": "One F lies on a 3-fold site of O, with 3 Zr at 2.17 to 2.30 Å and 6 O at 2.50 to 2.80 Å. The site of O that holds F is of kind 2 of 2, which has 3 Zr at 2.05 to 2.16 Å in the perfect crystal.", "Ga_Zr(-1)": "One Ga lies on a 7-fold site of Zr, with 6 O at 1.93 to 2.25 Å."}, "primitive_cell_Å": ["5.1534 0.0000 -0.0098", "0.0000 5.2249 0.0000", "-0.8617 0.0000 5.2606"], "supercell_matrix": [[-1, -2, -1], [1, -2, 1], [-2, 1, 1]], "nearest_image_Å": 12.5}, "run_times": ["r²SCAN relaxation in VASP, with core levels and a triplet's single point, 3 runs (144 atoms): 904 to 1,202 s each on 16 vCPUs (AMD EPYC).", "r²SCAN relaxation of the perfect cell in VASP, with core levels (144 atoms): 244 s on 16 vCPUs (Intel Xeon).", "r²SCAN single point in VASP, and its Bader charges in critic2, 4 runs (144 atoms): 404 to 491 s each on 16 vCPUs (AMD EPYC).", "r²SCAN single points without a core hole and with each, in VASP, from a semilocal warm-up, 5 runs (144 atoms): 432 to 1,664 s each on 16 vCPUs (AMD EPYC, Intel Xeon).", "HSE06 single point without a core hole, in VASP, from a semilocal warm-up, 4 runs (144 atoms): 681 to 1,337 s each on 16 vCPUs (AMD EPYC, Intel Xeon).", "HSE06 single point with a core hole, in VASP, from a semilocal warm-up, 8 runs (144 atoms): 877 to 1,668 s each on 16 vCPUs (AMD EPYC, Intel Xeon).", "PBEsol single points without a core hole and with each, in VASP, from a semilocal warm-up, 5 runs (144 atoms): 218 to 517 s each on 16 vCPUs (AMD EPYC).", "PBEsol single point without a core hole, in VASP, from a semilocal warm-up (144 atoms): 203 s on 16 vCPUs (AMD EPYC)."]}